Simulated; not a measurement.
{"material": "amorphous In₀.₆Ta₀.₄O₁.₉ on GaP", "family": "amorphous insulators on silicon, germanium and other cubic channels", "design": {"channel": "GaP", "host": "In", "guest": "Ta", "share": 0.4, "nitrogen": 0}, "what": "one cell of amorphous In₀.₆Ta₀.₄O₁.₉", "formula": "In23Ta15O72", "method": "Quenched from the melt with the learned potential PET-MAD, which also gave the vibrations, and relaxed with its cell in r²SCAN (our DFT code). The gap with vibrations is from one snapshot, so its difference from the gap at rest is noisy. A gap is at Γ. It passes over one filled level for every 20 anions, and up to as many empty ones that are spread over fewer than ten atoms. The optical permittivity is from r²SCAN in VASP.", "check_against_measurements": {"summary": "This method failed its check, against internal photoemission from one group on 12 channels and photoemission from seven groups on silicon. Between channels, a change in the insulator's conduction edge over the channel's valence edge was 0.68 eV off (root mean square), where 0.5 was allowed and predicting no change gives 0.70. A change of insulator was 0.69 eV off for electrons, against 0.64, and 0.87 for holes, against 0.92. Without silica, both were about twice as far off as predicting no change. Against internal photoemission, the conduction edges of insulators other than silica lay 0.5 eV too low on silicon, on average, and 0.5 eV too high on germanium. Barriers for holes were 0.7 eV too high on average, and Al₂O₃'s and HfO₂'s on silicon 0.9 to 2.3 eV too high. Nine of the alloy channels weren't compared, SiGe among them. The channel's gap, which the barrier for electrons subtracts, is unchecked, as are the density, the permittivity and the bonds.", "properties": {}}, "caveats": ["By our own rule, a cell is partly crystallised if its cations' strongest Bragg peak is over half a perfect crystal's. Glassy ones have 0.15 to 0.4 of it, and some lie between.", "The hybrid's gaps of these glasses can miss those of real films by about 2 eV either way. Silica's is 9.9 eV against a measured 8.9 (Afanas'ev and Stesmans, 2000)."], "quench_ps": 13.8, "partly_crystallised": false, "density_g_cm3": 7.182, "optical_permittivity_zz": 4.11, "gap_ev": {"r2scan": 2.902, "hse06": 3.926, "dielectric_dependent_pbe0": 4.604, "dielectric_dependent_pbe0_with_vibrations": 4.561}, "cations": {"In": {"anions_around": 5.522, "median_bond_angstrom": 2.158}, "Ta": {"anions_around": 5.733, "median_bond_angstrom": 1.976}}, "largest_force_left_ev_angstrom": 0.049, "structure_from_learned_potential": {"lattice_angstrom": [[11.477, 0.0, 0.0], [0.0, 11.477, 0.0], [0.0, 0.0, 11.477]], "sites_fractional": [["O", 0.7803, 0.8137, 0.2379], ["Ta", 0.7982, 0.4947, 0.0336], ["O", 0.3433, 0.2484, 0.186], ["O", 0.0954, 0.3097, 0.1783], ["O", 0.9537, 0.0321, 0.1792], ["Ta", 0.0094, 0.9525, 0.0249], ["Ta", 0.3073, 0.6718, 0.9249], ["Ta", 0.9157, 0.7139, 0.2311], ["In", 0.4794, 0.3614, 0.1243], ["O", 0.6467, 0.995, 0.2259], ["In", 0.4901, 0.8336, 0.7102], ["O", 0.3792, 0.136, 0.9274], ["O", 0.5513, 0.1967, 0.0643], ["O", 0.9679, 0.112, 0.9731], ["O", 0.4105, 0.5849, 0.0271], ["O", 0.009, 0.8204, 0.14], ["In", 0.1042, 0.4371, 0.8775], ["O", 0.4661, 0.0122, 0.3806], ["O", 0.9209, 0.4347, 0.9357], ["O", 0.234, 0.3768, 0.6282], ["In", 0.0776, 0.4419, 0.5521], ["In", 0.7342, 0.3387, 0.2712], ["In", 0.4922, 0.1088, 0.2195], ["O", 0.8215, 0.8987, 0.0123], ["O", 0.0632, 0.2422, 0.5698], ["O", 0.5206, 0.7712, 0.2953], ["O", 0.8735, 0.9228, 0.6834], ["In", 0.9521, 0.2069, 0.1354], ["O", 0.9759, 0.7907, 0.3789], ["O", 0.0557, 0.6064, 0.2666], ["O", 0.5219, 0.8202, 0.5234], ["In", 0.6437, 0.3333, 0.6525], ["O", 0.3521, 0.9349, 0.7935], ["O", 0.7544, 0.0744, 0.8119], ["O", 0.6098, 0.9842, 0.989], ["Ta", 0.6876, 0.8831, 0.1061], ["O", 0.4528, 0.3768, 0.9468], ["In", 0.0549, 0.6968, 0.7936], ["O", 0.9744, 0.9982, 0.4674], ["O", 0.1531, 0.118, 0.3237], ["In", 0.843, 0.5043, 0.7616], ["O", 0.6884, 0.4131, 0.4254], ["O", 0.615, 0.7448, 0.0703], ["O", 0.7191, 0.5103, 0.6275], ["Ta", 0.1675, 0.2264, 0.7006], ["In", 0.3314, 0.9711, 0.982], ["In", 0.6257, 0.8993, 0.3847], ["In", 0.4219, 0.1089, 0.5354], ["O", 0.4405, 0.5057, 0.5013], ["O", 0.856, 0.6946, 0.5455], ["O", 0.1505, 0.389, 0.3829], ["Ta", 0.3325, 0.5171, 0.6359], ["O", 0.0063, 0.8645, 0.8833], ["In", 0.9222, 0.1705, 0.4807], ["Ta", 0.6409, 0.14, 0.9417], ["O", 0.1477, 0.6004, 0.9411], ["O", 0.2414, 0.3156, 0.8427], ["O", 0.6553, 0.4654, 0.127], ["O", 0.2974, 0.7976, 0.0191], ["O", 0.1954, 0.5858, 0.544], ["O", 0.0427, 0.2765, 0.7988], ["O", 0.3031, 0.5446, 0.792], ["O", 0.0724, 0.8246, 0.6202], ["Ta", 0.2223, 0.2577, 0.2998], ["In", 0.9988, 0.4331, 0.2869], ["O", 0.4606, 0.7052, 0.8427], ["O", 0.1931, 0.8561, 0.3343], ["O", 0.3396, 0.6901, 0.3662], ["O", 0.4581, 0.4826, 0.2591], ["O", 0.769, 0.2252, 0.997], ["Ta", 0.4742, 0.6735, 0.4608], ["O", 0.4006, 0.6763, 0.6184], ["In", 0.8185, 0.8372, 0.8407], ["Ta", 0.4025, 0.2606, 0.8353], ["O", 0.8297, 0.5882, 0.3112], ["O", 0.698, 0.5196, 0.9005], ["Ta", 0.7162, 0.0092, 0.654], ["O", 0.9227, 0.4566, 0.4659], ["O", 0.0293, 0.5158, 0.7219], ["O", 0.7553, 0.9178, 0.5055], ["O", 0.8609, 0.6323, 0.0848], ["Ta", 0.9225, 0.848, 0.5406], ["O", 0.7985, 0.3292, 0.7425], ["O", 0.6334, 0.6355, 0.4317], ["In", 0.0562, 0.9623, 0.3068], ["O", 0.1416, 0.0613, 0.7288], ["Ta", 0.7747, 0.5566, 0.4723], ["O", 0.8682, 0.3857, 0.1538], ["O", 0.8793, 0.6731, 0.8134], ["O", 0.5427, 0.2484, 0.5383], ["O", 0.7778, 0.1458, 0.5834], ["O", 0.3379, 0.1856, 0.6892], ["In", 0.5192, 0.5311, 0.8663], ["In", 0.8821, 0.2096, 0.8456], ["Ta", 0.2137, 0.9158, 0.6952], ["In", 0.5261, 0.6253, 0.1724], ["O", 0.1612, 0.9928, 0.0352], ["In", 0.3625, 0.8752, 0.2931], ["O", 0.8882, 0.2455, 0.3212], ["O", 0.3411, 0.2426, 0.42], ["O", 0.6653, 0.863, 0.7508], ["O", 0.5551, 0.0206, 0.6346], ["O", 0.2197, 0.7645, 0.7849], ["O", 0.5707, 0.2181, 0.8097], ["In", 0.1604, 0.6867, 0.3932], ["O", 0.5722, 0.2635, 0.2732], ["O", 0.4744, 0.4202, 0.719], ["In", 0.4933, 0.3622, 0.4068], ["O", 0.3992, 0.9746, 0.1486], ["O", 0.2988, 0.9513, 0.5675]]}, "structure_after_r2scan": {"lattice_angstrom": [[11.467, -0.21, -0.13], [-0.21, 11.478, 0.13], [-0.13, 0.13, 11.438]], "sites_fractional": [["O", 0.7892, 0.8229, 0.2368], ["Ta", 0.7998, 0.4979, 0.0325], ["O", 0.3337, 0.255, 0.181], ["O", 0.0861, 0.3105, 0.1747], ["O", 0.9593, 0.0347, 0.1714], ["Ta", 0.0199, 0.9562, 0.0209], ["Ta", 0.3118, 0.6713, 0.9339], ["Ta", 0.9148, 0.7151, 0.2304], ["In", 0.4725, 0.3661, 0.1234], ["O", 0.6501, 0.9976, 0.2274], ["In", 0.4854, 0.8304, 0.706], ["O", 0.4451, 0.1319, 0.9033], ["O", 0.5722, 0.2127, 0.0774], ["O", 0.975, 0.1091, 0.9655], ["O", 0.4152, 0.58, 0.0326], ["O", 0.0159, 0.8275, 0.146], ["In", 0.1259, 0.4354, 0.8783], ["O", 0.4635, 0.0083, 0.3785], ["O", 0.9181, 0.4365, 0.9403], ["O", 0.222, 0.3762, 0.6358], ["In", 0.0641, 0.433, 0.5595], ["In", 0.7261, 0.3378, 0.2729], ["In", 0.4994, 0.1113, 0.221], ["O", 0.8252, 0.9033, 0.0086], ["O", 0.0512, 0.2348, 0.5829], ["O", 0.5181, 0.7689, 0.2951], ["O", 0.8721, 0.9267, 0.6864], ["In", 0.9371, 0.2081, 0.1273], ["O", 0.9776, 0.788, 0.3856], ["O", 0.0478, 0.6082, 0.269], ["O", 0.5244, 0.8123, 0.5225], ["In", 0.6824, 0.3097, 0.6232], ["O", 0.3575, 0.9348, 0.79], ["O", 0.7433, 0.0825, 0.8048], ["O", 0.613, 0.9927, 0.9913], ["Ta", 0.6952, 0.8907, 0.1067], ["O", 0.4549, 0.3735, 0.9433], ["In", 0.0542, 0.6919, 0.8082], ["O", 0.9722, 0.9953, 0.464], ["O", 0.1466, 0.1186, 0.3246], ["In", 0.8462, 0.4997, 0.7651], ["O", 0.6888, 0.4023, 0.4345], ["O", 0.6187, 0.7518, 0.0716], ["O", 0.7223, 0.5029, 0.6287], ["Ta", 0.1674, 0.2203, 0.71], ["In", 0.3487, 0.9787, 0.9709], ["In", 0.6202, 0.9029, 0.3856], ["In", 0.4155, 0.1033, 0.5304], ["O", 0.42, 0.5057, 0.5029], ["O", 0.8477, 0.6947, 0.5471], ["O", 0.1431, 0.3799, 0.3876], ["Ta", 0.3186, 0.5221, 0.6401], ["O", 0.0076, 0.8589, 0.8874], ["In", 0.9198, 0.1641, 0.4752], ["Ta", 0.6295, 0.151, 0.9404], ["O", 0.1525, 0.5974, 0.9581], ["O", 0.259, 0.2955, 0.8477], ["O", 0.6534, 0.4707, 0.1268], ["O", 0.3166, 0.8, 0.0228], ["O", 0.1816, 0.5832, 0.5447], ["O", 0.0544, 0.2783, 0.8126], ["O", 0.2848, 0.5433, 0.7991], ["O", 0.0665, 0.825, 0.6271], ["Ta", 0.2164, 0.2589, 0.2967], ["In", 0.9994, 0.4305, 0.2851], ["O", 0.459, 0.6995, 0.8408], ["O", 0.1956, 0.8613, 0.336], ["O", 0.3307, 0.6884, 0.3608], ["O", 0.4611, 0.4825, 0.2636], ["O", 0.7786, 0.2195, 0.9961], ["Ta", 0.4661, 0.6695, 0.4564], ["O", 0.3894, 0.6789, 0.6149], ["In", 0.8196, 0.8314, 0.8432], ["Ta", 0.4228, 0.2723, 0.807], ["O", 0.8144, 0.5989, 0.3112], ["O", 0.6976, 0.5155, 0.897], ["Ta", 0.7127, 0.0046, 0.6566], ["O", 0.918, 0.4623, 0.4595], ["O", 0.0324, 0.5167, 0.7303], ["O", 0.7539, 0.9162, 0.5071], ["O", 0.8634, 0.6388, 0.0829], ["Ta", 0.9175, 0.8496, 0.5433], ["O", 0.8359, 0.325, 0.7179], ["O", 0.6217, 0.6213, 0.4321], ["In", 0.0545, 0.9592, 0.3046], ["O", 0.1404, 0.0542, 0.7381], ["Ta", 0.7704, 0.5575, 0.4726], ["O", 0.8602, 0.3925, 0.1587], ["O", 0.8768, 0.6699, 0.8149], ["O", 0.5269, 0.2544, 0.557], ["O", 0.7666, 0.1453, 0.5695], ["O", 0.3348, 0.1833, 0.6837], ["In", 0.5204, 0.5306, 0.869], ["In", 0.8847, 0.2077, 0.8437], ["Ta", 0.21, 0.9137, 0.6987], ["In", 0.5397, 0.6238, 0.1766], ["O", 0.175, 0.9938, 0.0166], ["In", 0.3597, 0.8691, 0.2766], ["O", 0.8776, 0.2392, 0.3167], ["O", 0.3364, 0.2403, 0.4185], ["O", 0.6635, 0.8578, 0.7512], ["O", 0.5514, 0.0146, 0.6319], ["O", 0.2195, 0.7646, 0.7936], ["O", 0.5978, 0.2564, 0.804], ["In", 0.1526, 0.6927, 0.399], ["O", 0.5627, 0.265, 0.2887], ["O", 0.4511, 0.4275, 0.7203], ["In", 0.4852, 0.3653, 0.4157], ["O", 0.3986, 0.9857, 0.1438], ["O", 0.2909, 0.9515, 0.5684]]}, "run_times": ["r²SCAN and HSE06 on the channel's crystal in our DFT code (8 atoms): 15 s on 16 vCPUs (AMD EPYC).", "melt, quench and vibrations of the glass with PET-MAD, 6 runs (110 atoms): 919 to 1,064 s each on 4 vCPUs (Intel Xeon).", "r²SCAN relaxation of the glass in our DFT code, 6 runs (110 atoms): 269 to 684 s each on 16 vCPUs (AMD EPYC, Intel Xeon).", "levels of the glass in our DFT code, once with HSE06 and twice with dielectric-dependent PBE0, 6 runs (110 atoms): 486 to 1,222 s each on 16 vCPUs (Intel Xeon).", "melt and quench of the insulator on the channel with PET-MAD, 10 runs (222 atoms): 663 to 2,056 s each on 16 vCPUs (AMD EPYC, Intel Xeon).", "r²SCAN relaxation of the stack in our DFT code, 10 runs (222 atoms): 133 to 417 s each on 16 vCPUs (AMD EPYC, Intel Xeon)."]}